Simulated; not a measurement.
{"material": "amorphous Hf₆₁La₂₁Lu₁₈ oxide", "family": "amorphous high-κ oxides", "design": {"base": "Hf", "second": "Lu", "second_percent": 18, "third": "La", "third_percent": 21, "fourth": null, "fourth_percent": 0, "nitrogen": 0}, "nominal_atomic_percent": {"Hf": 21.75, "La": 7.49, "Lu": 6.42, "O": 64.35}, "method": "One cell of this glass, which learned potentials quenched from the melt and DFT then relaxed. One cell's values scatter about the glass's. Springs kept the hot anions from pairing. So fast a quench leaves more disorder than a real glass has, and the composition may really crystallise or unmix. VASP then calculated the cells in r²SCAN+rVV10 at one k-point, without spin. A cell counts as relaxed if no force is over 0.15 eV/Å. A learned potential proposes how the ions follow a strain or a field, and directions in which it slides are pinned. That can leave one cell's modulus a fifth too high. The moduli are Voigt's averages, an upper bound. Neighbours are counted within 1.32 times the cation's usual distance to its three nearest anions, and their means are over the cations. The mean bond length averages each kind of bond's median. The formation energy is from the elements' crystals and molecules, whose runs had their own cutoff and k-meshes, with no correction. The electrons' responses are plain r²SCAN's. The spectrum is of independent electrons on a finer mesh, with the empty bands raised by HSE06's shift. Tauc's line is fitted where α is 30,000 to 200,000 per cm, and no gap is given where it ends well below the cells' lowest transitions. The index is at 633 nm, from ε∞ in a finite field, with that spectrum's dispersion.", "check_against_measurements": {"summary": "Against measurements on dense films and bulk glasses of oxides and oxynitrides, this method's mean error, and its root-mean-square error in a change, were: density 1% low and 5% (45 cases); Young's modulus 18% low and 21% (29 cases); index 1% high and 3% (34 cases); dielectric constant κ 3% low and 37% (76 cases); Tauc gap 13% low and 23% (31 cases, and 1 with no value). Over amorphous materials of all sorts, they were 1% high and 2% for 50 bond lengths, and 1% high and 13% for 53 coordination numbers. No formation energy or thermal conductivity was compared.", "properties": {"density": {"bar": "met", "least_change_taken_as_resolved": "12%"}, "Young's modulus": {"bar": "missed, with an error in a change of 21% (23% among films), against a bar of 11% and 64% for predicting no change", "least_change_taken_as_resolved": "26%"}, "refractive index": {"bar": "missed, with an error in a change of 4.1% among films, against a bar of 3.5% and 19% for predicting no change", "least_change_taken_as_resolved": "7%"}, "dielectric constant κ": {"bar": "missed, with an error in a change of 37% (45% among films), against a bar of 15% and 90% for predicting no change", "least_change_taken_as_resolved": "57%"}, "Tauc gap": {"bar": "missed, with an error in a change of 23%, against a bar of 9% and 39% for predicting no change", "least_change_taken_as_resolved": "26%"}, "mean bond length": {"bar": "missed, with an error in a change of 2.7% among films, against a bar of 2% and 22% for predicting no change", "least_change_taken_as_resolved": "4%"}, "mean coordination number": {"bar": "missed, with an error in a change of 13% (15% among films), against a bar of 10% and 69% for predicting no change", "least_change_taken_as_resolved": "17%"}}}, "atoms_in_the_cell": {"Hf": 22, "La": 8, "Lu": 6, "O": 65}, "density_g_per_cm3": 8.162, "youngs_modulus_gpa": 91.819, "mean_coordination": 6.167, "mean_bond_length_angstrom": 2.202, "formation_energy_ev_per_atom": -3.721, "static_dielectric_constant": 16.708, "refractive_index": 2.009, "tauc_gap_ev": 5.373, "bulk_modulus_gpa": 84.311, "shear_modulus_gpa": 34.82, "electronic_dielectric_constant": 3.922, "hse06_gap_between_levels_at_gamma_ev": 4.897, "failures": [], "structure_from_the_learned_potential": {"cubic_cell_side_angstrom": 11.314, "positions_angstrom": {"Hf": [[7.319, 1.54, 8.705], [3.882, 3.66, 4.051], [9.845, 5.986, 4.894], [6.327, 1.598, 5.082], [8.588, 6.857, 8.346], [10.084, 2.068, 0.147], [2.054, 4.918, 8.817], [0.673, 10.461, 10.297], [0.754, 7.127, 2.996], [6.462, 7.005, 0.019], [10.237, 7.697, 10.688], [8.836, 9.077, 5.019], [5.045, 6.407, 8.516], [4.711, 3.155, 7.777], [10.02, 0.111, 6.897], [2.769, 9.457, 1.977], [5.098, 0.769, 2.3], [7.901, 4.296, 10.283], [6.191, 6.431, 5.667], [4.212, 6.458, 2.41], [0.066, 4.872, 0.902], [2.458, 6.447, 5.725]], "La": [[1.911, 1.522, 1.42], [2.111, 0.99, 7.607], [4.263, 9.444, 5.352], [4.587, 11.186, 10.227], [0.366, 3.214, 4.135], [7.446, 4.349, 2.983], [8.127, 10.427, 10.976], [0.332, 8.17, 7.502]], "Lu": [[3.07, 7.709, 10.715], [10.504, 10.428, 2.206], [6.652, 9.07, 2.628], [8.58, 3.549, 6.535], [4.814, 4.015, 0.032], [1.078, 10.738, 4.757]], "O": [[10.544, 6.621, 9.027], [9.664, 4.865, 3.203], [4.374, 1.229, 8.301], [0.287, 0.636, 3.202], [2.479, 2.449, 3.417], [3.342, 11.264, 2.708], [6.14, 2.977, 9.501], [9.684, 4.122, 0.003], [9.336, 0.627, 1.19], [8.436, 4.756, 8.35], [7.482, 8.598, 0.694], [6.649, 2.314, 6.993], [9.962, 7.691, 3.756], [3.719, 9.514, 0.251], [0.884, 8.417, 10.056], [10.315, 9.629, 0.122], [5.816, 11.203, 4.126], [8.288, 10.717, 6.117], [5.459, 4.945, 7.052], [3.062, 6.737, 8.848], [6.817, 4.236, 0.73], [0.509, 6.502, 4.926], [8.418, 2.142, 10.292], [4.311, 1.77, 0.631], [1.331, 4.753, 10.685], [0.19, 1.088, 6.002], [5.299, 7.969, 9.917], [7.865, 5.34, 5.299], [2.373, 7.481, 1.453], [1.336, 10.617, 0.912], [2.425, 10.831, 9.426], [2.749, 6.965, 3.801], [8.884, 8.607, 9.359], [3.998, 4.448, 2.094], [6.742, 7.185, 7.547], [4.47, 8.755, 3.0], [2.082, 8.551, 6.036], [10.404, 4.244, 5.815], [8.413, 6.39, 10.649], [11.079, 10.62, 8.394], [4.37, 7.207, 6.345], [2.886, 11.158, 5.784], [6.256, 5.53, 9.87], [5.189, 5.462, 4.15], [7.968, 2.575, 4.642], [5.676, 2.471, 3.28], [4.606, 2.576, 5.651], [10.948, 6.857, 1.105], [6.893, 8.199, 4.776], [1.048, 5.129, 2.588], [0.011, 2.898, 1.563], [1.271, 5.927, 7.304], [10.699, 9.791, 5.702], [6.235, 6.864, 2.098], [4.442, 6.255, 0.351], [2.511, 4.509, 5.157], [9.373, 7.414, 6.498], [1.013, 9.211, 3.133], [6.736, 11.099, 9.253], [2.54, 3.256, 7.77], [8.621, 9.924, 3.235], [0.265, 1.206, 10.543], [6.196, 10.901, 1.22], [9.105, 1.715, 7.696], [4.012, 4.481, 9.312]]}}, "structure_relaxed_by_dft": {"cubic_cell_side_angstrom": 11.319, "positions_angstrom": {"Hf": [[7.271, 1.575, 8.721], [3.871, 3.663, 4.056], [9.834, 5.993, 4.904], [6.334, 1.623, 5.067], [8.421, 6.836, 8.415], [10.087, 2.027, 0.14], [2.125, 4.994, 8.831], [0.666, 10.421, 10.294], [0.741, 7.094, 2.986], [6.521, 6.936, 0.023], [10.193, 7.67, 10.717], [8.804, 9.061, 5.058], [5.07, 6.579, 8.436], [4.794, 3.275, 7.783], [10.006, 0.074, 6.945], [2.742, 9.424, 1.992], [5.074, 0.749, 2.325], [7.967, 4.313, 10.255], [6.196, 6.44, 5.614], [4.215, 6.452, 2.391], [0.08, 4.845, 0.897], [2.424, 6.449, 5.71]], "La": [[1.877, 1.443, 1.442], [2.209, 1.074, 7.606], [4.29, 9.437, 5.356], [4.586, 11.148, 10.239], [0.341, 3.158, 4.116], [7.422, 4.422, 2.942], [8.109, 10.406, 10.992], [0.274, 8.136, 7.5]], "Lu": [[3.067, 7.7, 10.714], [10.502, 10.379, 2.239], [6.653, 9.056, 2.63], [8.611, 3.536, 6.528], [4.728, 3.968, 0.052], [1.11, 10.676, 4.835]], "O": [[10.447, 6.701, 8.989], [9.628, 4.883, 3.185], [4.491, 1.34, 8.405], [0.285, 0.595, 3.264], [2.491, 2.424, 3.419], [3.329, 11.217, 2.736], [6.212, 3.14, 9.5], [9.706, 4.065, 0.016], [9.359, 0.585, 1.194], [8.579, 4.711, 8.35], [7.464, 8.552, 0.709], [6.664, 2.355, 6.979], [9.954, 7.687, 3.758], [3.65, 9.536, 0.247], [0.888, 8.388, 10.062], [10.299, 9.591, 0.123], [5.807, 11.217, 4.122], [8.27, 10.716, 6.133], [5.553, 5.012, 7.038], [3.06, 6.833, 8.781], [6.724, 4.517, 0.586], [0.496, 6.496, 4.928], [8.397, 2.117, 10.314], [4.27, 1.743, 0.637], [1.394, 4.782, 10.695], [0.239, 1.027, 6.111], [5.27, 8.004, 9.943], [7.855, 5.334, 5.268], [2.382, 7.446, 1.451], [1.284, 10.566, 0.935], [2.402, 10.863, 9.386], [2.731, 6.894, 3.777], [8.683, 8.533, 9.48], [3.98, 4.435, 2.086], [6.711, 7.377, 7.396], [4.45, 8.702, 2.997], [2.064, 8.578, 5.961], [10.429, 4.227, 5.774], [8.547, 6.314, 10.836], [10.912, 10.517, 8.493], [4.345, 7.188, 6.326], [2.952, 11.171, 5.839], [6.632, 5.862, 9.531], [5.177, 5.447, 4.128], [7.967, 2.592, 4.609], [5.665, 2.473, 3.261], [4.624, 2.622, 5.667], [10.984, 6.822, 1.102], [6.867, 8.216, 4.741], [1.025, 5.083, 2.601], [0.017, 2.859, 1.554], [1.262, 5.927, 7.323], [10.673, 9.768, 5.744], [6.251, 6.823, 2.125], [4.485, 6.235, 0.315], [2.515, 4.503, 5.184], [9.311, 7.388, 6.505], [1.011, 9.167, 3.153], [6.745, 11.119, 9.272], [2.655, 3.341, 7.818], [8.606, 9.911, 3.265], [0.262, 1.168, 10.538], [6.163, 10.897, 1.219], [9.073, 1.685, 7.72], [4.146, 4.662, 9.313]]}}, "run_times": ["melt and quench on the learned potential PET-MAD-S 1.6 (with VASP's single points, to correct its pressure), 6 runs (101 atoms): 7,529 to 10,247 s each on 4 vCPUs (AMD EPYC).", "r²SCAN+rVV10 relaxation in VASP, 6 runs (101 atoms): 1,767 to 10,335 s each on 16 vCPUs (AMD EPYC, Intel Xeon).", "r²SCAN response to a field in VASP, 4 runs (101 atoms): 3,349 to 4,864 s each on 16 vCPUs (AMD EPYC).", "r²SCAN+rVV10 force constants in VASP, 4 runs (101 atoms): 1,412 to 4,307 s each on 16 vCPUs (AMD EPYC).", "r²SCAN+rVV10 elastic constants in VASP, 6 runs (101 atoms): 1,940 to 11,593 s each on 16 vCPUs (AMD EPYC).", "HSE06 levels in VASP, 4 runs (101 atoms): 502 to 1,050 s each on 16 vCPUs (AMD EPYC).", "r²SCAN optical spectrum in VASP, 4 runs (101 atoms): 951 to 1,611 s each on 16 vCPUs (AMD EPYC, Intel Xeon)."]}